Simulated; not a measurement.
{"formula": "WMoSe4", "space_group": "P-6m2", "property": "point defect", "of": {"defect": "interstitial H"}, "method": {"name": "DD-RSH-CAM supercell at one k-point, with the atoms held where r²SCAN+rVV10 left them after a search in PBEsol, and corrected for its size", "program": "VASP 6.6.1, with our DFT code for the band gap and the permittivities, and pydefect 0.10.1 for the correction", "known_error": "Hydrogen's levels were 0.13 eV from measured ones on average in eight semiconductors."}, "notes": ["Charges from +1 to −1 were calculated, in a supercell of 54 atoms whose images lie 9.9 Å apart. There, at one mean-value k-point, away from Γ, VASP relaxed 13 defect structures with PBEsol, and then, with r²SCAN+rVV10, the best at each charge that the defect held. A relaxation stops, often at its first step in the second functional, once it is predicted to gain under 4 meV more in the first or 8 meV in the second, and that gain is counted. One that runs out of steps may have up to 50 meV left. The size correction (after Kumagai and Oba) uses a static permittivity of 6.6 to 15.5 by axis.", "Only its likeliest places were calculated, so a lower one may have been missed. Only the nearest neighbours are listed, so longer bonds may be left out.", "A shallow level's depth isn't the hybrid's own, since the model takes its mass and permittivity from the study in r²SCAN."], "caution": "The crystal's structure or ground state is in some doubt; see the notes after the results.", "structure": {"cell": {"a": 3.302, "c": 13.122}, "sites": [["W", "1a", 0, 0, 0], ["Mo", "1d", "1/3", "2/3", 0.5], ["Se", "2g", 0, 0, 0.3736], ["Se", "2h", "1/3", "2/3", 0.1269]], "relaxed_in": "r²SCAN+rVV10", "starting_structure": "a calculated one from the Alexandria database"}, "values": {"host_band_gap_eV": 1.4, "stable_charges": [1, 0], "transition_levels": [{"charges": "+1/0", "above_valence_band_eV": 1.35, "below_conduction_band_eV": 0.06, "kind": "shallow donor"}]}, "ground_state": {"method": "r²SCAN+rVV10", "program": "our DFT code", "energy_above_hull_meV_per_atom": 1, "magnetic_order": "none"}, "notes_on_the_results": {"notes": ["VASP then ran DD-RSH-CAM on three of the defect's structures and on the perfect cell, with the atoms held. Those are the states that were stable in r²SCAN or might become so, and the hybrid hasn't tested any other charge. The valence-band top is the perfect cell's highest level, moved by r²SCAN's step from its k-point to the true top, and the gap of 1.4 eV is DD-RSH-CAM's by our DFT code. These values leave out spin–orbit coupling, which narrows the ground state's gap by 0.06 eV. DD-RSH-CAM's share of exact exchange falls from 100% at short range to 8% at long range, which is the inverse of the crystal's electronic permittivity, and is half way between at 0.4 Å. Where a band edge is made of d levels whose shell isn't full, DD-RSH-CAM's gap can be far too wide: by 1 to 3 eV in the monoxides from MnO to NiO (Liu et al., 2020, J. Phys.: Condens. Matter 32, 015502). In our tests it is 0.7 eV too wide in TiO₂, whose shell is empty, and in LiCoO₂, whose cobalt has no moment, it is 6.5 eV where HSE06 gives 4.2.", "As the Fermi level rises through the gap, the defect's charge goes from +1 to 0. (+1/0) is shallow: no deeper state of its electron was found, and a hydrogen-like model with a calculated band mass of 0.56 free-electron masses binds it by roughly 0.056 eV. No negative state was found to be stable in the gap (though −1 misses by only 0.04 eV).", "Counting from the valence-band top, the study from r²SCAN+rVV10's energies, in HSE06's gap of 1.4 eV, has (+1/−1) at 1.33 eV. That puts (+1/−1) 0.09 eV below HSE06's conduction-band bottom.", "At a charge of +1, it has 3 W at 1.90 to 1.93 Å.", "The remaining notes are on the crystal's structure and ground state.", "At its size, the gap in r²SCAN+rVV10 is typically 20 to 40% too narrow, by our tests, and can be under half the real one."]}, "run_times": {"this_property": ["Our DFT code, r²SCAN DFPT permittivity and Born charges with their ground state (6 atoms, 300 k-points, further k-points of its own for the field's response): 19 s on 16 vCPUs (AMD EPYC).", "Our DFT code, RPA@r²SCAN dielectric matrix at one q-point with its ground state (6 atoms, 9 k-points, 1,112 empty bands, 150 eV screening cutoff): 36 s on 16 vCPUs (AMD EPYC).", "Our DFT code, DD-RSH-CAM single point (6 atoms, 128 k-points): 25 s on 16 vCPUs (AMD EPYC).", "Our DFT code, DD-RSH-CAM's screened stand-in single point with band energies (6 atoms, 128 k-points, bands at 2 k-points): 67 s on 16 vCPUs (AMD EPYC).", "Our DFT code, r²SCAN single point, 2 runs (6 atoms): 7 s (98 k-points) and 10 s (363 k-points) on 4 vCPUs (AMD EPYC).", "Our DFT code, r²SCAN single point with band energies, 3 runs (6 atoms): from 7 s (98 k-points, bands at 70 k-points) to 16 s (98 k-points, bands at 18 k-points) on 4 vCPUs, summing to 30 s.", "Our DFT code, HSE06 single point with band energies (6 atoms, 128 k-points, bands at 2 k-points): 35 s on 16 vCPUs (AMD EPYC).", "Our DFT code, r²SCAN DFPT Γ-point phonons, permittivity and Born charges with their ground state (6 atoms, 300 k-points, further k-points of its own for the field's response): 34 s on 16 vCPUs (AMD EPYC).", "pydefect, finite-size charge corrections, 15 runs: 2 to 3 s each on 4 vCPUs (AMD EPYC), summing to 40 s.", "Its runs, timed or not, include those on the perfect crystal, and the semilocal search for the defect's structures."]}}